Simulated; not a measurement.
{"material": "amorphous Ga₁₁Te₈₉", "family": "selector and phase-change alloys", "design": {"base": "Te", "second": "Ga", "second_percent": 11, "third": null, "third_percent": 0, "fourth": null, "fourth_percent": 0}, "nominal_atomic_percent": {"Ga": 11.0, "Te": 89.0}, "method": "One cell of this glass, which learned potentials quenched from the melt and DFT then relaxed. One cell's values scatter about the glass's. The melts were cooled under a load, which was chosen to bring six trial glasses near their measured densities. So fast a quench leaves more disorder than a real glass has, and the composition may really crystallise or unmix. VASP then calculated the cells in r²SCAN+rVV10 at one k-point, without spin. A cell counts as relaxed if no force is over 0.15 eV/Å. A learned potential proposes how the ions follow a strain or a field, and directions in which it slides are pinned. That can leave one cell's modulus a fifth too high. The moduli are Voigt's averages, an upper bound. Neighbours are counted within 0.4 Å of the sum of their covalent radii but not across four-membered rings, and their means are over the atoms. The mean bond length averages each kind of bond's median. The formation energy is from the elements' crystals and molecules, whose runs had their own cutoff and k-meshes, with no correction. The electrons' responses are plain r²SCAN's. The spectrum is of independent electrons on a finer mesh, with the empty bands raised by HSE06's shift. Tauc's line is fitted where α is 100,000 to 400,000 per cm. The index is at 1550 nm, from that spectrum alone. The index leaves out the defects' absorption, below the Tauc gap or under 0.25 eV in r²SCAN. A nearly gapless cell's index can be a fifth from the others'.", "check_against_measurements": {"summary": "Against measurements on chalcogenide films and glasses, this method's mean error, and its root-mean-square error in a change, were: density 3% low and 4% (32 cases, and 1 with no value); Young's modulus 14% low and 20% (32 cases); index 7% high and 11% (18 cases); dielectric constant κ 4% high and 24% (8 cases, and 2 with no value); Tauc gap 22% low and 29% (27 cases). Over amorphous materials of all sorts, they were 1% high and 2% for 50 bond lengths, and 1% high and 13% for 53 coordination numbers. Between like materials the Tauc gap did no better than predicting no change. There were too few cases to judge dielectric constant κ. No formation energy or thermal conductivity was compared.", "properties": {"density": {"bar": "met", "least_change_taken_as_resolved": "10%"}, "Young's modulus": {"bar": "missed, with an error in a change of 20%, against a bar of 13% and 44% for predicting no change", "least_change_taken_as_resolved": "22%"}, "refractive index": {"bar": "missed, with an error in a change of 11%, against a bar of 3.5% and 22% for predicting no change", "least_change_taken_as_resolved": "13%"}, "mean bond length": {"bar": "missed, with an error in a change of 2.7% among films, against a bar of 2% and 22% for predicting no change", "least_change_taken_as_resolved": "4%"}, "mean coordination number": {"bar": "missed, with an error in a change of 13% (15% among films), against a bar of 10% and 69% for predicting no change", "least_change_taken_as_resolved": "17%"}}, "failed": {"Tauc gap, between like materials": "an error in a change of 29%, against a bar of 9% and 24% for predicting no change"}}, "atoms_in_the_cell": {"Ga": 10, "Te": 87}, "density_g_per_cm3": 5.655, "youngs_modulus_gpa": 21.449, "mean_coordination": 2.474, "mean_bond_length_angstrom": 2.787, "formation_energy_ev_per_atom": 0.02, "bulk_modulus_gpa": 16.6, "shear_modulus_gpa": 8.348, "failures": [], "structure_from_the_learned_potential": {"cubic_cell_side_angstrom": 14.975, "positions_angstrom": {"Ga": [[1.045, 14.295, 2.413], [8.14, 5.144, 10.148], [7.931, 0.026, 7.056], [5.956, 12.875, 11.153], [6.618, 4.305, 14.113], [0.259, 4.794, 14.792], [4.816, 14.303, 2.022], [7.53, 14.783, 14.134], [14.735, 1.469, 13.747], [0.624, 5.29, 10.851]], "Te": [[14.719, 14.166, 6.373], [1.953, 1.979, 12.445], [2.748, 12.248, 8.737], [1.197, 4.394, 8.462], [5.719, 3.185, 1.351], [5.617, 11.481, 5.805], [13.835, 8.378, 4.122], [10.095, 7.289, 6.901], [9.554, 3.378, 11.489], [10.936, 0.503, 3.573], [4.937, 0.191, 14.508], [7.707, 8.181, 5.012], [2.687, 8.53, 8.848], [12.653, 4.813, 6.099], [11.0, 11.248, 13.689], [2.755, 5.566, 5.842], [13.133, 3.563, 13.798], [1.203, 14.098, 11.172], [14.238, 13.922, 13.181], [9.033, 5.227, 13.595], [12.156, 14.755, 9.838], [4.918, 8.816, 4.345], [6.589, 5.359, 5.588], [5.661, 9.757, 1.719], [7.175, 10.741, 14.054], [10.705, 1.918, 8.948], [13.174, 2.094, 6.643], [11.475, 8.587, 2.641], [8.797, 12.751, 8.064], [0.899, 8.314, 6.76], [11.303, 12.99, 6.932], [14.787, 0.716, 9.211], [4.832, 2.51, 6.996], [11.013, 10.603, 5.446], [12.389, 14.239, 0.968], [0.31, 4.548, 3.874], [4.776, 6.822, 7.473], [1.639, 12.632, 0.478], [11.036, 0.452, 13.814], [8.864, 4.842, 7.589], [7.127, 14.062, 3.166], [5.542, 4.926, 10.438], [6.123, 8.461, 11.951], [4.704, 14.165, 9.2], [7.213, 7.263, 1.316], [13.481, 10.126, 13.425], [8.349, 12.822, 0.664], [0.597, 1.958, 5.224], [7.584, 2.434, 3.48], [2.225, 8.152, 1.443], [0.317, 7.915, 10.734], [1.599, 8.44, 13.604], [14.554, 10.804, 7.178], [13.408, 6.205, 8.407], [9.276, 8.99, 14.753], [8.989, 7.475, 11.08], [10.037, 11.853, 11.002], [11.621, 3.092, 2.714], [8.592, 10.899, 4.165], [2.893, 11.957, 6.019], [8.405, 8.847, 8.631], [3.533, 9.781, 12.052], [13.071, 4.579, 10.925], [7.028, 1.948, 8.63], [9.524, 1.655, 5.716], [9.301, 4.616, 3.216], [4.399, 12.581, 13.269], [2.163, 4.802, 12.938], [11.617, 6.261, 1.146], [14.449, 7.019, 0.841], [12.874, 7.56, 12.309], [8.019, 14.382, 11.61], [14.5, 1.315, 1.449], [3.058, 0.552, 3.489], [5.675, 2.834, 12.208], [1.707, 3.497, 1.63], [8.977, 1.712, 0.148], [2.942, 2.196, 9.04], [6.099, 10.524, 9.903], [4.506, 5.877, 3.536], [0.532, 10.11, 2.776], [3.682, 11.943, 2.318], [14.019, 11.172, 9.881], [11.561, 9.926, 9.703], [14.243, 12.976, 3.818], [5.732, 14.411, 5.72], [5.26, 6.599, 14.417]]}}, "structure_relaxed_by_dft": {"cubic_cell_side_angstrom": 15.131, "positions_angstrom": {"Ga": [[1.089, 14.583, 2.487], [8.151, 5.28, 10.234], [7.82, 15.082, 7.266], [6.044, 12.963, 11.315], [6.734, 4.391, 14.3], [0.037, 4.809, 14.743], [4.913, 14.477, 2.014], [7.733, 14.854, 14.259], [14.912, 1.448, 13.918], [0.608, 5.339, 10.902]], "Te": [[15.06, 14.441, 6.567], [2.027, 1.953, 12.684], [2.721, 12.498, 8.931], [1.176, 4.409, 8.5], [5.867, 3.427, 1.547], [5.75, 11.642, 6.024], [14.231, 8.258, 3.949], [10.141, 7.311, 6.968], [9.542, 3.487, 11.534], [10.989, 0.626, 3.997], [5.143, 0.139, 14.623], [7.751, 8.215, 5.051], [2.612, 8.647, 8.802], [12.818, 4.862, 6.165], [11.117, 11.355, 13.875], [2.694, 5.643, 5.917], [13.188, 3.425, 13.759], [1.259, 14.185, 11.413], [14.512, 13.992, 13.481], [9.149, 5.238, 13.673], [12.159, 14.931, 9.825], [4.948, 8.952, 4.408], [6.575, 5.401, 5.688], [5.716, 9.953, 1.777], [7.342, 10.862, 14.321], [10.925, 2.07, 8.838], [13.551, 2.069, 6.743], [11.664, 8.393, 2.862], [8.899, 12.882, 8.204], [0.818, 8.414, 6.622], [11.322, 12.989, 6.931], [14.873, 0.667, 9.508], [4.787, 2.483, 7.067], [11.032, 10.647, 5.356], [12.622, 14.387, 1.07], [0.208, 4.63, 3.971], [4.731, 6.823, 7.614], [1.705, 12.775, 0.63], [11.358, 0.201, 13.858], [8.84, 4.886, 7.66], [7.223, 14.263, 3.247], [5.553, 4.951, 10.605], [6.172, 8.621, 12.163], [4.728, 14.345, 9.441], [7.273, 7.395, 1.345], [13.678, 10.45, 13.517], [8.533, 12.99, 0.8], [0.733, 1.986, 5.245], [7.9, 2.32, 3.042], [2.151, 8.528, 1.408], [0.557, 7.976, 10.686], [1.76, 8.561, 13.759], [14.553, 10.88, 7.065], [13.606, 6.318, 8.434], [9.315, 8.984, 15.008], [9.046, 7.671, 10.98], [10.248, 11.695, 11.19], [11.825, 3.153, 3.016], [8.573, 10.873, 4.106], [3.008, 11.92, 6.229], [8.308, 8.822, 8.523], [3.624, 9.976, 12.111], [13.181, 4.72, 10.883], [6.966, 2.026, 8.73], [9.544, 1.642, 6.111], [9.54, 4.689, 3.408], [4.483, 12.662, 13.432], [2.094, 4.817, 13.027], [11.73, 6.071, 1.33], [14.104, 7.164, 0.089], [12.992, 7.901, 12.562], [8.231, 14.31, 11.755], [14.619, 1.376, 1.469], [3.168, 0.8, 3.29], [5.694, 2.904, 12.458], [1.529, 3.814, 1.571], [9.328, 1.635, 14.994], [2.835, 2.175, 9.129], [6.119, 10.61, 10.076], [4.454, 6.115, 3.665], [0.336, 10.338, 2.517], [3.78, 12.148, 2.48], [14.199, 11.266, 9.764], [11.921, 9.676, 10.078], [14.459, 13.362, 4.012], [5.674, 14.545, 5.795], [5.331, 6.683, 14.607]]}}, "run_times": ["melt and quench on a learned NEP in LAMMPS, and an anneal on PET-MAD-S 1.6, 6 runs (97 to 104 atoms): 661 to 876 s each on 4 vCPUs (AMD EPYC).", "r²SCAN+rVV10 relaxation in VASP, 6 runs (97 to 104 atoms): 1,493 to 2,394 s each on 16 vCPUs (AMD EPYC).", "r²SCAN response to a field in VASP, with no result, 3 runs: 112 to 183 s each on 16 vCPUs (AMD EPYC).", "r²SCAN+rVV10 elastic constants in VASP, 6 runs (97 to 104 atoms): 922 to 2,010 s each on 16 vCPUs (AMD EPYC).", "HSE06 levels in VASP, 4 runs (97 to 104 atoms): 224 to 381 s each on 16 vCPUs (AMD EPYC, Intel Xeon).", "r²SCAN optical spectrum in VASP, 4 runs (97 to 104 atoms): 585 to 1,515 s each on 16 vCPUs (AMD EPYC).", "r²SCAN response to a field in VASP (98 atoms): 8,861 s on 16 vCPUs (AMD EPYC)."]}